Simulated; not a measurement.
{"formula": "SnV3O8", "space_group": "Cm", "property": "a calculation that gave no result", "of": {"calculation": "magnetocrystalline anisotropy", "settings": {"functional": "r2SCAN", "self-consistent": false}}, "method": {"name": "magnetocrystalline anisotropy, for the crystal as relaxed in r²SCAN+U (U = 1 eV on V)", "program": "dft"}, "notes": ["The remaining notes are on the crystal's structure and ground state.", "Another structure of this formula, one from Alexandria in space group P2, lies 34 meV per atom below the crystal.", "r²SCAN+U can choose the wrong magnetic order, or give one to a crystal that really has none.", "A U can give moments to a compound with one d electron that really has none, as it does the metal SrVO₃, and VO₂, whose ions really pair."], "structure": {"cell": {"a": 12.307, "b": 3.791, "c": 6.545, "beta": 106.84}, "sites": [["Sn", "2a", 0, 0, 0], ["V", "2a", 0.0944, 0, 0.5821], ["V", "2a", 0.2945, 0, 0.9744], ["V", "2a", 0.3952, 0, 0.563], ["O", "2a", 0.0702, 0, 0.3142], ["O", "2a", 0.1415, 0, 0.9175], ["O", "2a", 0.2566, 0, 0.6703], ["O", "2a", 0.337, 0, 0.3041], ["O", "2a", 0.4577, 0, 0.9442], ["O", "2a", 0.5587, 0, 0.5998], ["O", "2a", 0.8306, 0, 0.0026], ["O", "2a", 0.938, 0, 0.6419]], "relaxed_in": "r²SCAN+U (U = 1 eV on V)", "starting_structure": "a calculated one from the Alexandria database"}, "ground_state": {"method": "r²SCAN+U", "program": "dft", "energy_above_hull_meV_per_atom": 75, "magnetic_order": "ferromagnetic"}, "notes_on_the_results": {"notes": ["The anisotropy is not settled, since second variation couldn't be solved, and self-consistent runs alone aren't made for an order of so low a symmetry. The finest k-mesh has 108 points, with a smearing of 0.05 eV."]}, "run_times": {"this_calculation": ["r²SCAN single point with force-theorem magnetic anisotropy, stopped by an error (12 atoms, 108 k-points, spin-polarised): 38 s on 16 vCPUs (AMD EPYC).", "r²SCAN single point (12 atoms, 108 k-points, spin-polarised): 59 s on 4 vCPUs (Intel Xeon).", "pymatgen, Ewald sums of magnetic dipoles: 1 s on 4 vCPUs (AMD EPYC).", "Together these used 14 vCPU-minutes."]}}